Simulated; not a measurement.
{"material": "amorphous Dy₂O₃ on 4H-SiC", "family": "amorphous insulators on GaN and silicon carbide", "design": {"channel": "4H-SiC", "host": "Dy", "guest": null, "share": 0.3, "nitrogen": 0}, "what": "one periodic stack of partly crystallised Dy₂O₃ and 4H-SiC(0001), with two interfaces", "formula": "Dy36C120H24O66Si120", "method": "Quenched from the melt with the learned potential PET-MAD, and partly relaxed in r²SCAN (our DFT code) with the channel's inner planes held. The barriers use this stack's line-up, HSE06 edges for the channel, and dielectric-dependent PBE0 edges for the vibrating glass. The channel is two mirrored halves, whose backs are capped with hydrogen and face each other across a gap.", "check_against_measurements": {"summary": "Barriers for holes were compared with 18 photoemission values from three groups, mostly of simple oxides on GaN. A change of insulator within one group's values was 0.63 eV off, against 1.03 eV for predicting no change, but among the metal oxides alone it was hardly better than predicting no change. Barriers for electrons failed the same check (1.6 eV off, no better than no change), and oxynitrides, the interface's own dipole and the other properties are unchecked.", "properties": {"barrier for holes": {"bar": "missed, with an error in a change of 0.63 eV, where 0.5 was allowed and predicting no change gives 1.03", "least_change_taken_as_resolved": "0.65 eV"}}, "failed": {"barrier for electrons": "an error in a change of 1.63 eV, against a bar of 0.50 and 1.60 for predicting no change"}}, "known_limit": "Against 12 measured cases on GaN and SiC, ten of this method's conduction edges were within about 0.8 eV, as often high as low. MgO's was about 3 eV too low, and that of an oxide of Al and Ti 1.5 eV too high. So a change in the barrier for electrons between insulators was no better than predicting none. Where our DFT code holds a lanthanide's 4f shell in the core, it uses pslibrary's PAW files with an added f projector. That projector was set by agreement with VASP, so a repeat in VASP isn't wholly independent.", "caveats": ["The learned potential treated Dy as Y. DFT has Dy with its 4f shell in the core, so the edges leave out any 4f levels.", "By our own rule, a cell is partly crystallised if its cations' strongest Bragg peak is over half a perfect crystal's. Glassy ones have 0.15 to 0.4 of it, and some lie between.", "The hybrid's gaps of these glasses can miss those of real films by about 2 eV either way. Silica's is 9.9 eV against a measured 8.9 (Afanas'ev and Stesmans, 2000), and MgO's barriers on GaN are 2.3 eV for holes and 0.1 for electrons, against a measured 1.2 and 2.8 (Supardan and colleagues, 2019)."], "caution": "Some of these results are doubtful; see the notes after them.", "quench_ps": 13.8, "partly_crystallised": true, "strongest_bragg_peak_of_the_cations": 0.562, "barriers_ev": {"electrons": -0.003, "holes": 2.275}, "r2scan_gap_at_one_k_point_ev": 1.593, "largest_force_left_ev_angstrom": 0.267, "structure_from_learned_potential": {"lattice_angstrom": [[9.228, 5.328, 0.0], [-9.228, 5.328, 0.0], [0.0, 0.0, 45.064]], "sites_fractional": [["Si", 0.0009, 0.4995, 0.6003], ["Si", 0.165, 0.83, 0.6081], ["Si", 0.9986, 0.0011, 0.6099], ["Si", 0.1704, 0.3347, 0.6095], ["Si", 0.3354, 0.667, 0.6083], ["Si", 0.3295, 0.1624, 0.6082], ["Si", 0.5019, 0.4993, 0.6089], ["Si", 0.6662, 0.8325, 0.6085], ["Si", 0.4963, 0.9988, 0.6083], ["Si", 0.6619, 0.3295, 0.6076], ["Si", 0.8355, 0.6677, 0.6096], ["Si", 0.8269, 0.1635, 0.6096], ["C", 0.1673, 0.6656, 0.5933], ["C", 0.3302, 0.9972, 0.5937], ["C", 0.1646, 0.1664, 0.5947], ["C", 0.3344, 0.4993, 0.5943], ["C", 0.5004, 0.8336, 0.594], ["C", 0.4972, 0.3309, 0.5941], ["C", 0.6685, 0.6661, 0.5947], ["C", 0.833, 0.001, 0.5949], ["C", 0.6651, 0.1657, 0.5939], ["C", 0.8324, 0.4993, 0.5944], ["C", 0.9991, 0.8342, 0.5948], ["C", 0.9989, 0.3301, 0.5953], ["Si", 0.1676, 0.6673, 0.5513], ["Si", 0.3328, 0.9998, 0.5523], ["Si", 0.1664, 0.1665, 0.5528], ["Si", 0.334, 0.4997, 0.5527], ["Si", 0.5004, 0.8334, 0.5525], ["Si", 0.4988, 0.3325, 0.5524], ["Si", 0.667, 0.6669, 0.5528], ["Si", 0.8331, 1.0, 0.5528], ["Si", 0.666, 0.1658, 0.5524], ["Si", 0.8326, 0.5002, 0.5516], ["Si", 0.9995, 0.8343, 0.5528], ["Si", 0.9998, 0.3318, 0.552], ["C", 0.1667, 0.5, 0.5384], ["C", 0.3333, 0.8333, 0.5384], ["C", 0.1667, 1.0, 0.5384], ["C", 0.3333, 0.3333, 0.5384], ["C", 0.5, 0.6667, 0.5384], ["C", 0.5, 0.1667, 0.5384], ["C", 0.6667, 0.5, 0.5384], ["C", 0.8333, 0.8333, 0.5384], ["C", 0.6667, 1.0, 0.5384], ["C", 0.8333, 0.3333, 0.5384], ["C", 0.0, 0.6667, 0.5384], ["C", 0.0, 0.1667, 0.5384], ["Si", 0.1667, 0.5, 0.4964], ["Si", 0.3333, 0.8333, 0.4964], ["Si", 0.1667, 1.0, 0.4964], ["Si", 0.3333, 0.3333, 0.4964], ["Si", 0.5, 0.6667, 0.4964], ["Si", 0.5, 0.1667, 0.4964], ["Si", 0.6667, 0.5, 0.4964], ["Si", 0.8333, 0.8333, 0.4964], ["Si", 0.6667, 1.0, 0.4964], ["Si", 0.8333, 0.3333, 0.4964], ["Si", 0.0, 0.6667, 0.4964], ["Si", 0.0, 0.1667, 0.4964], ["C", 0.1667, 0.6667, 0.4824], ["C", 0.3333, 0.0, 0.4824], ["C", 0.1667, 0.1667, 0.4824], ["C", 0.3333, 0.5, 0.4824], ["C", 0.5, 0.8333, 0.4824], ["C", 0.5, 0.3333, 0.4824], ["C", 0.6667, 0.6667, 0.4824], ["C", 0.8333, 0.0, 0.4824], ["C", 0.6667, 0.1667, 0.4824], ["C", 0.8333, 0.5, 0.4824], ["C", 0.0, 0.8333, 0.4824], ["C", 0.0, 0.3333, 0.4824], ["Si", 0.1667, 0.6667, 0.4405], ["Si", 0.3333, 0.0, 0.4405], ["Si", 0.1667, 0.1667, 0.4405], ["Si", 0.3333, 0.5, 0.4405], ["Si", 0.5, 0.8333, 0.4405], ["Si", 0.5, 0.3333, 0.4405], ["Si", 0.6667, 0.6667, 0.4405], ["Si", 0.8333, 0.0, 0.4405], ["Si", 0.6667, 0.1667, 0.4405], ["Si", 0.8333, 0.5, 0.4405], ["Si", 0.0, 0.8333, 0.4405], ["Si", 0.0, 0.3333, 0.4405], ["C", 1.0, 0.5, 0.4267], ["C", 0.1667, 0.8333, 0.4267], ["C", 0.0, 0.0, 0.4267], ["C", 0.1667, 0.3333, 0.4267], ["C", 0.3333, 0.6667, 0.4267], ["C", 0.3333, 0.1667, 0.4267], ["C", 0.5, 0.5, 0.4267], ["C", 0.6667, 0.8333, 0.4267], ["C", 0.5, 1.0, 0.4267], ["C", 0.6667, 0.3333, 0.4267], ["C", 0.8333, 0.6667, 0.4267], ["C", 0.8333, 0.1667, 0.4267], ["Si", 1.0, 0.5, 0.3846], ["Si", 0.1667, 0.8333, 0.3846], ["Si", 0.0, 0.0, 0.3846], ["Si", 0.1667, 0.3333, 0.3846], ["Si", 0.3333, 0.6667, 0.3846], ["Si", 0.3333, 0.1667, 0.3846], ["Si", 0.5, 0.5, 0.3846], ["Si", 0.6667, 0.8333, 0.3846], ["Si", 0.5, 1.0, 0.3846], ["Si", 0.6667, 0.3333, 0.3846], ["Si", 0.8333, 0.6667, 0.3846], ["Si", 0.8333, 0.1667, 0.3846], ["C", 0.1667, 0.6667, 0.3706], ["C", 0.3333, 0.0, 0.3706], ["C", 0.1667, 0.1667, 0.3706], ["C", 0.3333, 0.5, 0.3706], ["C", 0.5, 0.8333, 0.3706], ["C", 0.5, 0.3333, 0.3706], ["C", 0.6667, 0.6667, 0.3706], ["C", 0.8333, 0.0, 0.3706], ["C", 0.6667, 0.1667, 0.3706], ["C", 0.8333, 0.5, 0.3706], ["C", 0.0, 0.8333, 0.3706], ["C", 0.0, 0.3333, 0.3706], ["H", 0.1667, 0.6667, 0.3469], ["H", 0.3333, 0.0, 0.3469], ["H", 0.1667, 0.1667, 0.3469], ["H", 0.3333, 0.5, 0.3469], ["H", 0.5, 0.8333, 0.3469], ["H", 0.5, 0.3333, 0.3469], ["H", 0.6667, 0.6667, 0.3469], ["H", 0.8333, 0.0, 0.3469], ["H", 0.6667, 0.1667, 0.3469], ["H", 0.8333, 0.5, 0.3469], ["H", 0.0, 0.8333, 0.3469], ["H", 0.0, 0.3333, 0.3469], ["Si", 0.998, 0.4982, 0.0014], ["Si", 0.1641, 0.8361, 0.9982], ["Si", 0.9938, 0.9958, 0.9999], ["Si", 0.1638, 0.3325, 0.9989], ["Si", 0.3345, 0.6656, 0.9994], ["Si", 0.3327, 0.1691, 0.9988], ["Si", 0.5036, 0.5016, 0.0001], ["Si", 0.6658, 0.8343, 0.0005], ["Si", 0.4962, 0.0014, 0.9995], ["Si", 0.6638, 0.3313, 0.0001], ["Si", 0.8328, 0.664, 0.0004], ["Si", 0.8297, 0.1656, 0.9995], ["C", 0.1677, 0.6687, 0.0127], ["C", 0.3301, 0.0011, 0.0132], ["C", 0.1639, 0.1656, 0.0127], ["C", 0.3326, 0.4989, 0.0131], ["C", 0.4976, 0.8337, 0.0133], ["C", 0.4986, 0.3329, 0.0139], ["C", 0.6678, 0.6683, 0.0143], ["C", 0.8311, 0.0004, 0.0142], ["C", 0.6637, 0.1654, 0.0138], ["C", 0.8309, 0.4974, 0.0145], ["C", 0.9986, 0.8321, 0.0139], ["C", 0.9986, 0.3317, 0.014], ["Si", 0.1673, 0.6676, 0.0554], ["Si", 0.3325, 0.0002, 0.0554], ["Si", 0.1663, 0.1665, 0.0553], ["Si", 0.333, 0.4997, 0.0555], ["Si", 0.4994, 0.8334, 0.0556], ["Si", 0.4996, 0.333, 0.0558], ["Si", 0.6671, 0.6671, 0.056], ["Si", 0.833, 0.0001, 0.0559], ["Si", 0.6661, 0.1664, 0.0557], ["Si", 0.8326, 0.4993, 0.0561], ["Si", 0.0001, 0.8332, 0.0557], ["Si", 0.9998, 0.3327, 0.0558], ["C", 0.1667, 0.5, 0.0697], ["C", 0.3333, 0.8333, 0.0697], ["C", 0.1667, 1.0, 0.0697], ["C", 0.3333, 0.3333, 0.0697], ["C", 0.5, 0.6667, 0.0697], ["C", 0.5, 0.1667, 0.0697], ["C", 0.6667, 0.5, 0.0697], ["C", 0.8333, 0.8333, 0.0697], ["C", 0.6667, 1.0, 0.0697], ["C", 0.8333, 0.3333, 0.0697], ["C", 0.0, 0.6667, 0.0697], ["C", 0.0, 0.1667, 0.0697], ["Si", 0.1667, 0.5, 0.1117], ["Si", 0.3333, 0.8333, 0.1117], ["Si", 0.1667, 1.0, 0.1117], ["Si", 0.3333, 0.3333, 0.1117], ["Si", 0.5, 0.6667, 0.1117], ["Si", 0.5, 0.1667, 0.1117], ["Si", 0.6667, 0.5, 0.1117], ["Si", 0.8333, 0.8333, 0.1117], ["Si", 0.6667, 1.0, 0.1117], ["Si", 0.8333, 0.3333, 0.1117], ["Si", 0.0, 0.6667, 0.1117], ["Si", 0.0, 0.1667, 0.1117], ["C", 0.1667, 0.6667, 0.1257], ["C", 0.3333, 0.0, 0.1257], ["C", 0.1667, 0.1667, 0.1257], ["C", 0.3333, 0.5, 0.1257], ["C", 0.5, 0.8333, 0.1257], ["C", 0.5, 0.3333, 0.1257], ["C", 0.6667, 0.6667, 0.1257], ["C", 0.8333, 0.0, 0.1257], ["C", 0.6667, 0.1667, 0.1257], ["C", 0.8333, 0.5, 0.1257], ["C", 0.0, 0.8333, 0.1257], ["C", 0.0, 0.3333, 0.1257], ["Si", 0.1667, 0.6667, 0.1676], ["Si", 0.3333, 0.0, 0.1676], ["Si", 0.1667, 0.1667, 0.1676], ["Si", 0.3333, 0.5, 0.1676], ["Si", 0.5, 0.8333, 0.1676], ["Si", 0.5, 0.3333, 0.1676], ["Si", 0.6667, 0.6667, 0.1676], ["Si", 0.8333, 0.0, 0.1676], ["Si", 0.6667, 0.1667, 0.1676], ["Si", 0.8333, 0.5, 0.1676], ["Si", 0.0, 0.8333, 0.1676], ["Si", 0.0, 0.3333, 0.1676], ["C", 1.0, 0.5, 0.1815], ["C", 0.1667, 0.8333, 0.1815], ["C", 0.0, 0.0, 0.1815], ["C", 0.1667, 0.3333, 0.1815], ["C", 0.3333, 0.6667, 0.1815], ["C", 0.3333, 0.1667, 0.1815], ["C", 0.5, 0.5, 0.1815], ["C", 0.6667, 0.8333, 0.1815], ["C", 0.5, 1.0, 0.1815], ["C", 0.6667, 0.3333, 0.1815], ["C", 0.8333, 0.6667, 0.1815], ["C", 0.8333, 0.1667, 0.1815], ["Si", 1.0, 0.5, 0.2235], ["Si", 0.1667, 0.8333, 0.2235], ["Si", 0.0, 0.0, 0.2235], ["Si", 0.1667, 0.3333, 0.2235], ["Si", 0.3333, 0.6667, 0.2235], ["Si", 0.3333, 0.1667, 0.2235], ["Si", 0.5, 0.5, 0.2235], ["Si", 0.6667, 0.8333, 0.2235], ["Si", 0.5, 1.0, 0.2235], ["Si", 0.6667, 0.3333, 0.2235], ["Si", 0.8333, 0.6667, 0.2235], ["Si", 0.8333, 0.1667, 0.2235], ["C", 0.1667, 0.6667, 0.2375], ["C", 0.3333, 0.0, 0.2375], ["C", 0.1667, 0.1667, 0.2375], ["C", 0.3333, 0.5, 0.2375], ["C", 0.5, 0.8333, 0.2375], ["C", 0.5, 0.3333, 0.2375], ["C", 0.6667, 0.6667, 0.2375], ["C", 0.8333, 0.0, 0.2375], ["C", 0.6667, 0.1667, 0.2375], ["C", 0.8333, 0.5, 0.2375], ["C", 0.0, 0.8333, 0.2375], ["C", 0.0, 0.3333, 0.2375], ["H", 0.1667, 0.6667, 0.2612], ["H", 0.3333, 0.0, 0.2612], ["H", 0.1667, 0.1667, 0.2612], ["H", 0.3333, 0.5, 0.2612], ["H", 0.5, 0.8333, 0.2612], ["H", 0.5, 0.3333, 0.2612], ["H", 0.6667, 0.6667, 0.2612], ["H", 0.8333, 0.0, 0.2612], ["H", 0.6667, 0.1667, 0.2612], ["H", 0.8333, 0.5, 0.2612], ["H", 0.0, 0.8333, 0.2612], ["H", 0.0, 0.3333, 0.2612], ["O", 0.8376, 0.2674, 0.7559], ["O", 0.3025, 0.0413, 0.9021], ["Dy", 0.0085, 0.6689, 0.8053], ["Dy", 0.8337, 0.439, 0.6759], ["O", 0.7418, 0.5423, 0.7017], ["Dy", 0.0625, 0.4533, 0.8618], ["O", 0.5143, 0.5072, 0.9644], ["O", 0.4445, 0.9212, 0.8493], ["O", 0.0837, 0.6581, 0.8503], ["O", 0.4593, 0.9212, 0.7506], ["O", 0.522, 0.2718, 0.8497], ["Dy", 0.1871, 0.881, 0.7441], ["O", 0.77, 0.5444, 0.7943], ["O", 0.8228, 0.1649, 0.646], ["Dy", 0.9952, 0.1997, 0.6789], ["O", 0.8288, 0.1676, 0.9636], ["O", 0.6725, 0.8367, 0.6446], ["O", 0.3204, 0.1505, 0.6444], ["O", 0.8415, 0.6593, 0.6456], ["O", 0.9306, 0.8212, 0.8312], ["Dy", 0.5548, 0.351, 0.8041], ["Dy", 0.1666, 0.665, 0.9368], ["O", 0.9976, 0.4982, 0.9652], ["Dy", 0.4907, 0.7248, 0.7458], ["Dy", 0.9774, 0.2362, 0.9287], ["O", 0.0219, 0.4526, 0.9098], ["O", 0.5616, 0.6968, 0.906], ["O", 0.7032, 0.7518, 0.7545], ["Dy", 0.8652, 0.2158, 0.8015], ["O", 0.8161, 0.9863, 0.6994], ["Dy", 0.3682, 0.467, 0.9309], ["O", 0.3357, 0.1734, 0.962], ["O", 0.5052, 0.4983, 0.645], ["O", 0.4898, 0.0045, 0.9631], ["O", 0.662, 0.3368, 0.6433], ["Dy", 0.8214, 0.6216, 0.7464], ["Dy", 0.3063, 0.289, 0.7435], ["O", 0.2956, 0.5011, 0.7535], ["O", 0.8792, 0.2131, 0.8532], ["O", 0.3148, 0.2938, 0.802], ["Dy", 0.1543, 0.9586, 0.6728], ["O", 0.2809, 0.4859, 0.8551], ["Dy", 0.9123, 0.997, 0.8598], ["Dy", 0.7276, 0.7484, 0.8072], ["O", 0.0715, 0.2218, 0.7264], ["O", 0.9858, 0.8447, 0.7098], ["Dy", 0.7633, 0.7531, 0.6807], ["Dy", 0.7911, 0.7873, 0.9327], ["Dy", 0.8292, 0.4795, 0.9337], ["Dy", 0.2421, 0.8764, 0.8678], ["Dy", 0.6567, 0.4978, 0.8754], ["O", 0.0623, 0.4375, 0.8062], ["Dy", 0.4819, 0.2578, 0.6791], ["Dy", 0.5215, 0.8629, 0.9323], ["Dy", 0.3156, 0.2786, 0.8652], ["O", 0.4639, 0.7222, 0.7988], ["Dy", 0.2961, 0.489, 0.8047], ["O", 0.9184, 0.0475, 0.7933], ["Dy", 0.0532, 0.424, 0.7404], ["O", 0.6925, 0.8719, 0.844], ["O", 0.2282, 0.8831, 0.7987], ["O", 0.7045, 0.3335, 0.897], ["O", 0.6267, 0.1548, 0.8034], ["O", 0.1801, 0.2618, 0.9059], ["O", 0.376, 0.3627, 0.6996], ["O", 0.169, 0.338, 0.6457], ["O", 0.4977, 0.006, 0.6438], ["O", 0.6631, 0.8362, 0.9642], ["Dy", 0.9325, 0.9878, 0.7427], ["O", 0.3258, 0.0491, 0.7063], ["O", 0.8338, 0.6553, 0.9642], ["O", 0.1603, 0.8132, 0.6434], ["O", 0.9199, 0.996, 0.9073], ["O", 0.1712, 0.067, 0.7564], ["O", 0.9802, 0.982, 0.9637], ["O", 0.0133, 0.4147, 0.6929], ["O", 0.0015, 0.0063, 0.6466], ["O", 0.5957, 0.0461, 0.9047], ["O", 0.3395, 0.6638, 0.9615], ["O", 0.4712, 0.3796, 0.9031], ["Dy", 0.5104, 0.1774, 0.9288], ["Dy", 0.1135, 0.019, 0.8035], ["O", 0.5271, 0.309, 0.7556], ["O", 0.5251, 0.731, 0.698], ["O", 0.3153, 0.7494, 0.8994], ["Dy", 0.3604, 0.5288, 0.6734], ["Dy", 0.1541, 0.0636, 0.9309], ["Dy", 0.4809, 0.7248, 0.8626], ["O", 0.0429, 0.6282, 0.7512], ["O", 0.6609, 0.2141, 0.6971], ["O", 0.6604, 0.3284, 0.9635], ["O", 0.3315, 0.6673, 0.6435], ["Dy", 0.6092, 0.1682, 0.7436], ["O", 0.8329, 0.6457, 0.9039], ["O", 0.1633, 0.3334, 0.962], ["O", 0.5639, 0.5531, 0.8347], ["Dy", 0.4492, 0.9219, 0.8011], ["Dy", 0.6401, 0.151, 0.8628], ["Dy", 0.6203, 0.971, 0.676], ["O", 0.1508, 0.0685, 0.8516], ["O", 0.1602, 0.8381, 0.9613], ["O", 0.9712, 0.8187, 0.7723]]}, "structure_after_r2scan": {"lattice_angstrom": [[9.228, 5.328, 0.0], [-9.228, 5.328, 0.0], [0.0, 0.0, 45.064]], "sites_fractional": [["Si", 0.0021, 0.5, 0.5998], ["Si", 0.1649, 0.8293, 0.608], ["Si", 0.9985, 0.002, 0.6099], ["Si", 0.1722, 0.3359, 0.6096], ["Si", 0.3362, 0.6672, 0.6091], ["Si", 0.3286, 0.1621, 0.6081], ["Si", 0.5037, 0.5014, 0.6085], ["Si", 0.667, 0.8342, 0.6087], ["Si", 0.4966, 0.0006, 0.6087], ["Si", 0.6623, 0.33, 0.6078], ["Si", 0.8362, 0.6696, 0.6097], ["Si", 0.8269, 0.1633, 0.6093], ["C", 0.1688, 0.6659, 0.5934], ["C", 0.3303, 0.9972, 0.5939], ["C", 0.1647, 0.1672, 0.5948], ["C", 0.3354, 0.5005, 0.5945], ["C", 0.5003, 0.8347, 0.5947], ["C", 0.4974, 0.3312, 0.5944], ["C", 0.6697, 0.668, 0.5947], ["C", 0.8333, 0.0012, 0.5947], ["C", 0.6652, 0.1665, 0.594], ["C", 0.8331, 0.5, 0.5948], ["C", 0.9999, 0.835, 0.5949], ["C", 0.9997, 0.3306, 0.5955], ["Si", 0.168, 0.6673, 0.5513], ["Si", 0.3327, 0.9997, 0.5525], ["Si", 0.1665, 0.1667, 0.5529], ["Si", 0.3343, 0.4999, 0.5528], ["Si", 0.5004, 0.8335, 0.5529], ["Si", 0.4987, 0.3322, 0.5526], ["Si", 0.6674, 0.6675, 0.5528], ["Si", 0.833, 0.9999, 0.5528], ["Si", 0.6657, 0.1656, 0.5525], ["Si", 0.8328, 0.5002, 0.5516], ["Si", 0.9997, 0.8346, 0.5529], ["Si", 1.0, 0.332, 0.5519], ["C", 0.1667, 0.5, 0.5384], ["C", 0.3333, 0.8333, 0.5384], ["C", 0.1667, 1.0, 0.5384], ["C", 0.3333, 0.3333, 0.5384], ["C", 0.5, 0.6667, 0.5384], ["C", 0.5, 0.1667, 0.5384], ["C", 0.6667, 0.5, 0.5384], ["C", 0.8333, 0.8333, 0.5384], ["C", 0.6667, 1.0, 0.5384], ["C", 0.8333, 0.3333, 0.5384], ["C", 0.0, 0.6667, 0.5384], ["C", 0.0, 0.1667, 0.5384], ["Si", 0.1667, 0.5, 0.4964], ["Si", 0.3333, 0.8333, 0.4964], ["Si", 0.1667, 1.0, 0.4964], ["Si", 0.3333, 0.3333, 0.4964], ["Si", 0.5, 0.6667, 0.4964], ["Si", 0.5, 0.1667, 0.4964], ["Si", 0.6667, 0.5, 0.4964], ["Si", 0.8333, 0.8333, 0.4964], ["Si", 0.6667, 1.0, 0.4964], ["Si", 0.8333, 0.3333, 0.4964], ["Si", 0.0, 0.6667, 0.4964], ["Si", 0.0, 0.1667, 0.4964], ["C", 0.1667, 0.6667, 0.4824], ["C", 0.3333, 0.0, 0.4824], ["C", 0.1667, 0.1667, 0.4824], ["C", 0.3333, 0.5, 0.4824], ["C", 0.5, 0.8333, 0.4824], ["C", 0.5, 0.3333, 0.4824], ["C", 0.6667, 0.6667, 0.4824], ["C", 0.8333, 0.0, 0.4824], ["C", 0.6667, 0.1667, 0.4824], ["C", 0.8333, 0.5, 0.4824], ["C", 0.0, 0.8333, 0.4824], ["C", 0.0, 0.3333, 0.4824], ["Si", 0.1667, 0.6667, 0.4405], ["Si", 0.3333, 0.0, 0.4405], ["Si", 0.1667, 0.1667, 0.4405], ["Si", 0.3333, 0.5, 0.4405], ["Si", 0.5, 0.8333, 0.4405], ["Si", 0.5, 0.3333, 0.4405], ["Si", 0.6667, 0.6667, 0.4405], ["Si", 0.8333, 0.0, 0.4405], ["Si", 0.6667, 0.1667, 0.4405], ["Si", 0.8333, 0.5, 0.4405], ["Si", 0.0, 0.8333, 0.4405], ["Si", 0.0, 0.3333, 0.4405], ["C", 1.0, 0.5, 0.4267], ["C", 0.1667, 0.8333, 0.4267], ["C", 0.0, 0.0, 0.4267], ["C", 0.1667, 0.3333, 0.4267], ["C", 0.3333, 0.6667, 0.4267], ["C", 0.3333, 0.1667, 0.4267], ["C", 0.5, 0.5, 0.4267], ["C", 0.6667, 0.8333, 0.4267], ["C", 0.5, 1.0, 0.4267], ["C", 0.6667, 0.3333, 0.4267], ["C", 0.8333, 0.6667, 0.4267], ["C", 0.8333, 0.1667, 0.4267], ["Si", 1.0, 0.5, 0.3846], ["Si", 0.1667, 0.8333, 0.3846], ["Si", 0.0, 0.0, 0.3846], ["Si", 0.1667, 0.3333, 0.3846], ["Si", 0.3333, 0.6667, 0.3846], ["Si", 0.3333, 0.1667, 0.3846], ["Si", 0.5, 0.5, 0.3846], ["Si", 0.6667, 0.8333, 0.3846], ["Si", 0.5, 1.0, 0.3846], ["Si", 0.6667, 0.3333, 0.3846], ["Si", 0.8333, 0.6667, 0.3846], ["Si", 0.8333, 0.1667, 0.3846], ["C", 0.1667, 0.6667, 0.3706], ["C", 0.3333, 0.0, 0.3706], ["C", 0.1667, 0.1667, 0.3706], ["C", 0.3333, 0.5, 0.3706], ["C", 0.5, 0.8333, 0.3706], ["C", 0.5, 0.3333, 0.3706], ["C", 0.6667, 0.6667, 0.3706], ["C", 0.8333, 0.0, 0.3706], ["C", 0.6667, 0.1667, 0.3706], ["C", 0.8333, 0.5, 0.3706], ["C", 0.0, 0.8333, 0.3706], ["C", 0.0, 0.3333, 0.3706], ["H", 0.1667, 0.6667, 0.3469], ["H", 0.3333, 0.0, 0.3469], ["H", 0.1667, 0.1667, 0.3469], ["H", 0.3333, 0.5, 0.3469], ["H", 0.5, 0.8333, 0.3469], ["H", 0.5, 0.3333, 0.3469], ["H", 0.6667, 0.6667, 0.3469], ["H", 0.8333, 0.0, 0.3469], ["H", 0.6667, 0.1667, 0.3469], ["H", 0.8333, 0.5, 0.3469], ["H", 0.0, 0.8333, 0.3469], ["H", 0.0, 0.3333, 0.3469], ["Si", 0.9976, 0.4948, 0.0014], ["Si", 0.165, 0.8364, 0.9991], ["Si", 0.997, 0.9959, 0.0002], ["Si", 0.1655, 0.3312, 0.9991], ["Si", 0.3379, 0.6667, 0.0], ["Si", 0.3341, 0.168, 0.9997], ["Si", 0.5021, 0.5002, 0.0001], ["Si", 0.6671, 0.8338, 0.0004], ["Si", 0.4981, 0.0032, 0.9995], ["Si", 0.6649, 0.3322, 0.0001], ["Si", 0.833, 0.6659, 0.0008], ["Si", 0.8301, 0.1639, 0.9991], ["C", 0.1678, 0.6668, 0.0124], ["C", 0.3317, 0.0006, 0.0136], ["C", 0.1656, 0.1654, 0.0131], ["C", 0.3327, 0.4985, 0.0133], ["C", 0.5001, 0.8353, 0.0134], ["C", 0.4998, 0.3331, 0.0141], ["C", 0.6669, 0.6672, 0.0143], ["C", 0.8328, 0.9997, 0.0139], ["C", 0.6657, 0.1664, 0.0137], ["C", 0.8326, 0.4985, 0.0141], ["C", 0.9994, 0.8321, 0.0144], ["C", 0.9993, 0.3299, 0.0139], ["Si", 0.1671, 0.667, 0.0554], ["Si", 0.3329, 0.0002, 0.0556], ["Si", 0.1664, 0.1665, 0.0554], ["Si", 0.3329, 0.4995, 0.0556], ["Si", 0.5, 0.8339, 0.0556], ["Si", 0.4999, 0.333, 0.0558], ["Si", 0.6668, 0.6669, 0.0559], ["Si", 0.8332, 1.0, 0.0557], ["Si", 0.6664, 0.1665, 0.0556], ["Si", 0.8328, 0.4994, 0.056], ["Si", 0.0, 0.8332, 0.0559], ["Si", 0.9998, 0.3321, 0.0557], ["C", 0.1667, 0.5, 0.0697], ["C", 0.3333, 0.8333, 0.0697], ["C", 0.1667, 1.0, 0.0697], ["C", 0.3333, 0.3333, 0.0697], ["C", 0.5, 0.6667, 0.0697], ["C", 0.5, 0.1667, 0.0697], ["C", 0.6667, 0.5, 0.0697], ["C", 0.8333, 0.8333, 0.0697], ["C", 0.6667, 1.0, 0.0697], ["C", 0.8333, 0.3333, 0.0697], ["C", 0.0, 0.6667, 0.0697], ["C", 0.0, 0.1667, 0.0697], ["Si", 0.1667, 0.5, 0.1117], ["Si", 0.3333, 0.8333, 0.1117], ["Si", 0.1667, 1.0, 0.1117], ["Si", 0.3333, 0.3333, 0.1117], ["Si", 0.5, 0.6667, 0.1117], ["Si", 0.5, 0.1667, 0.1117], ["Si", 0.6667, 0.5, 0.1117], ["Si", 0.8333, 0.8333, 0.1117], ["Si", 0.6667, 1.0, 0.1117], ["Si", 0.8333, 0.3333, 0.1117], ["Si", 0.0, 0.6667, 0.1117], ["Si", 0.0, 0.1667, 0.1117], ["C", 0.1667, 0.6667, 0.1257], ["C", 0.3333, 0.0, 0.1257], ["C", 0.1667, 0.1667, 0.1257], ["C", 0.3333, 0.5, 0.1257], ["C", 0.5, 0.8333, 0.1257], ["C", 0.5, 0.3333, 0.1257], ["C", 0.6667, 0.6667, 0.1257], ["C", 0.8333, 0.0, 0.1257], ["C", 0.6667, 0.1667, 0.1257], ["C", 0.8333, 0.5, 0.1257], ["C", 0.0, 0.8333, 0.1257], ["C", 0.0, 0.3333, 0.1257], ["Si", 0.1667, 0.6667, 0.1676], ["Si", 0.3333, 0.0, 0.1676], ["Si", 0.1667, 0.1667, 0.1676], ["Si", 0.3333, 0.5, 0.1676], ["Si", 0.5, 0.8333, 0.1676], ["Si", 0.5, 0.3333, 0.1676], ["Si", 0.6667, 0.6667, 0.1676], ["Si", 0.8333, 0.0, 0.1676], ["Si", 0.6667, 0.1667, 0.1676], ["Si", 0.8333, 0.5, 0.1676], ["Si", 0.0, 0.8333, 0.1676], ["Si", 0.0, 0.3333, 0.1676], ["C", 1.0, 0.5, 0.1815], ["C", 0.1667, 0.8333, 0.1815], ["C", 0.0, 0.0, 0.1815], ["C", 0.1667, 0.3333, 0.1815], ["C", 0.3333, 0.6667, 0.1815], ["C", 0.3333, 0.1667, 0.1815], ["C", 0.5, 0.5, 0.1815], ["C", 0.6667, 0.8333, 0.1815], ["C", 0.5, 1.0, 0.1815], ["C", 0.6667, 0.3333, 0.1815], ["C", 0.8333, 0.6667, 0.1815], ["C", 0.8333, 0.1667, 0.1815], ["Si", 1.0, 0.5, 0.2235], ["Si", 0.1667, 0.8333, 0.2235], ["Si", 0.0, 0.0, 0.2235], ["Si", 0.1667, 0.3333, 0.2235], ["Si", 0.3333, 0.6667, 0.2235], ["Si", 0.3333, 0.1667, 0.2235], ["Si", 0.5, 0.5, 0.2235], ["Si", 0.6667, 0.8333, 0.2235], ["Si", 0.5, 1.0, 0.2235], ["Si", 0.6667, 0.3333, 0.2235], ["Si", 0.8333, 0.6667, 0.2235], ["Si", 0.8333, 0.1667, 0.2235], ["C", 0.1667, 0.6667, 0.2375], ["C", 0.3333, 0.0, 0.2375], ["C", 0.1667, 0.1667, 0.2375], ["C", 0.3333, 0.5, 0.2375], ["C", 0.5, 0.8333, 0.2375], ["C", 0.5, 0.3333, 0.2375], ["C", 0.6667, 0.6667, 0.2375], ["C", 0.8333, 0.0, 0.2375], ["C", 0.6667, 0.1667, 0.2375], ["C", 0.8333, 0.5, 0.2375], ["C", 0.0, 0.8333, 0.2375], ["C", 0.0, 0.3333, 0.2375], ["H", 0.1667, 0.6667, 0.2612], ["H", 0.3333, 0.0, 0.2612], ["H", 0.1667, 0.1667, 0.2612], ["H", 0.3333, 0.5, 0.2612], ["H", 0.5, 0.8333, 0.2612], ["H", 0.5, 0.3333, 0.2612], ["H", 0.6667, 0.6667, 0.2612], ["H", 0.8333, 0.0, 0.2612], ["H", 0.6667, 0.1667, 0.2612], ["H", 0.8333, 0.5, 0.2612], ["H", 0.0, 0.8333, 0.2612], ["H", 0.0, 0.3333, 0.2612], ["O", 0.8668, 0.2962, 0.7582], ["O", 0.2839, 0.0836, 0.8971], ["Dy", 0.0456, 0.7062, 0.8073], ["Dy", 0.8408, 0.4657, 0.6739], ["O", 0.7611, 0.5622, 0.7032], ["Dy", 0.0988, 0.479, 0.8628], ["O", 0.5059, 0.5034, 0.9644], ["O", 0.4689, 0.9336, 0.8484], ["O", 0.1344, 0.6928, 0.8512], ["O", 0.5103, 0.9486, 0.751], ["O", 0.5387, 0.2988, 0.8497], ["Dy", 0.203, 0.9012, 0.7437], ["O", 0.8024, 0.5737, 0.796], ["O", 0.8217, 0.1627, 0.6457], ["Dy", 0.9973, 0.2136, 0.6783], ["O", 0.8281, 0.164, 0.963], ["O", 0.6746, 0.8413, 0.6449], ["O", 0.3152, 0.1464, 0.6443], ["O", 0.8431, 0.6625, 0.646], ["O", 0.9789, 0.8647, 0.8324], ["Dy", 0.5863, 0.3754, 0.803], ["Dy", 0.1696, 0.6685, 0.9401], ["O", 0.9953, 0.4843, 0.9647], ["Dy", 0.5157, 0.7433, 0.746], ["Dy", 0.9836, 0.2779, 0.9297], ["O", 0.0231, 0.4835, 0.909], ["O", 0.5879, 0.7238, 0.9046], ["O", 0.7254, 0.7692, 0.7556], ["Dy", 0.8889, 0.2363, 0.8035], ["O", 0.8261, 0.999, 0.6998], ["Dy", 0.3894, 0.5088, 0.9288], ["O", 0.3367, 0.1719, 0.963], ["O", 0.5135, 0.5065, 0.6445], ["O", 0.4938, 0.0114, 0.9631], ["O", 0.6641, 0.3389, 0.6437], ["Dy", 0.8513, 0.6471, 0.7469], ["Dy", 0.3316, 0.3135, 0.7435], ["O", 0.3131, 0.522, 0.7522], ["O", 0.8897, 0.2386, 0.8561], ["O", 0.3588, 0.3338, 0.7977], ["Dy", 0.15, 0.9548, 0.6719], ["O", 0.3181, 0.5126, 0.8542], ["Dy", 0.9309, 0.0385, 0.8613], ["Dy", 0.7777, 0.7873, 0.8065], ["O", 0.0899, 0.2458, 0.7246], ["O", 0.9956, 0.855, 0.7118], ["Dy", 0.7674, 0.7637, 0.6812], ["Dy", 0.8134, 0.8138, 0.9331], ["Dy", 0.8312, 0.4942, 0.9345], ["Dy", 0.2938, 0.8919, 0.8764], ["Dy", 0.6702, 0.5171, 0.8766], ["O", 0.0822, 0.4551, 0.8101], ["Dy", 0.4828, 0.2345, 0.6782], ["Dy", 0.5304, 0.8776, 0.9322], ["Dy", 0.3294, 0.2989, 0.8667], ["O", 0.4748, 0.7377, 0.7996], ["Dy", 0.3101, 0.5071, 0.8036], ["O", 0.9344, 0.066, 0.7904], ["Dy", 0.072, 0.4461, 0.7382], ["O", 0.725, 0.9128, 0.8401], ["O", 0.2585, 0.9166, 0.7953], ["O", 0.7074, 0.3387, 0.8991], ["O", 0.6519, 0.1809, 0.8066], ["O", 0.1904, 0.3156, 0.9046], ["O", 0.3971, 0.3601, 0.6987], ["O", 0.1737, 0.3413, 0.6459], ["O", 0.4984, 0.0136, 0.6445], ["O", 0.6659, 0.8359, 0.9639], ["Dy", 0.9522, 0.0107, 0.7418], ["O", 0.3279, 0.0325, 0.7041], ["O", 0.834, 0.6637, 0.9646], ["O", 0.1573, 0.8074, 0.6434], ["O", 0.9322, 0.0362, 0.9093], ["O", 0.1885, 0.0914, 0.7546], ["O", 0.9909, 0.9839, 0.9639], ["O", 0.0109, 0.4272, 0.6921], ["O", 0.9988, 0.0058, 0.6468], ["O", 0.534, 0.0388, 0.9017], ["O", 0.3494, 0.6703, 0.9623], ["O", 0.4857, 0.4004, 0.9054], ["Dy", 0.5052, 0.195, 0.9292], ["Dy", 0.1383, 0.0529, 0.8025], ["O", 0.5485, 0.3167, 0.7557], ["O", 0.5419, 0.7324, 0.6983], ["O", 0.3271, 0.7436, 0.904], ["Dy", 0.3724, 0.5273, 0.6735], ["Dy", 0.1605, 0.1197, 0.932], ["Dy", 0.521, 0.7421, 0.8576], ["O", 0.0684, 0.6529, 0.7526], ["O", 0.6712, 0.2135, 0.6967], ["O", 0.6634, 0.3334, 0.9636], ["O", 0.3332, 0.6642, 0.6445], ["Dy", 0.6443, 0.1893, 0.7434], ["O", 0.845, 0.6638, 0.9046], ["O", 0.1653, 0.3281, 0.9618], ["O", 0.6122, 0.6046, 0.8373], ["Dy", 0.4737, 0.945, 0.8006], ["Dy", 0.6506, 0.173, 0.8623], ["Dy", 0.6277, 0.9798, 0.6758], ["O", 0.1393, 0.1671, 0.8426], ["O", 0.162, 0.8374, 0.9626], ["O", 0.9925, 0.8453, 0.7739]]}, "definitions": "The barrier for holes is the channel's valence edge less the insulator's, and that for electrons is the insulator's conduction edge less the channel's. By our own rule, the glass's valence edge passes over one filled level for every 20 anions, which in oxides usually puts it 0.2 to 0.7 eV under the highest, and with nitrogen can put it further. Its conduction edge passes over up to as many empty levels that are spread over fewer than ten atoms.", "notes_on_the_results": {"caveats": ["Half or more of this design's stacks partly crystallised, so its mean barriers aren't those of a wholly amorphous insulator."]}, "run_times": ["r²SCAN and HSE06 on the channel's crystal in our DFT code (8 atoms): 8 s on 16 vCPUs (Intel Xeon).", "melt, quench and vibrations of the glass with PET-MAD, 6 runs (95 atoms): 777 to 1,627 s each on 4 vCPUs (Intel Xeon).", "r²SCAN relaxation of the glass in our DFT code, 6 runs (95 atoms): 201 to 545 s each on 16 vCPUs (AMD EPYC, Intel Xeon).", "levels of the glass in our DFT code, once with HSE06 and twice with dielectric-dependent PBE0, 6 runs (95 atoms): 200 to 329 s each on 16 vCPUs (AMD EPYC).", "melt and quench of the insulator on the channel with PET-MAD, 10 runs (270 atoms): 883 to 2,209 s each on 16 vCPUs (AMD EPYC, Intel Xeon).", "r²SCAN relaxation of the stack in our DFT code, 10 runs (366 atoms): 248 to 1,068 s each on 16 vCPUs (AMD EPYC, Intel Xeon)."]}